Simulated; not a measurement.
{"formula": "LiMg2ReH6", "space_group": "R-3m", "property": "relaxed structure and formation energy", "method": {"name": "r²SCAN", "program": "dft", "known_error": "On compounds other than oxides and halides in our tests, it missed measured formation enthalpies by 0.06 eV per atom and volumes by 1.6% on average. Its competing phases and elements may have used any of our builds. Put on one zero, their energies agreed within 0.13 meV per atom in nine of ten, but about one magnetic run in fifty ended in another state."}, "notes": ["A learned potential took the relaxation's first steps, and DFT finished it. No distortion of lower symmetry was looked for, except any that an order of spins or orbitals brings, so the crystal may be unstable against one.", "The values with spin–orbit coupling rest on a further run, with no atom moved. All the others leave it out.", "The hull is built from a list of measured and predicted phases of these elements, in the same method. Most of those were relaxed by a learned potential and then loosely by DFT, which in a few left the potential's cell as it was.", "In our tests the cohesive energies of 22 transition metals missed by 0.4 eV per atom on average, and a compound carries its elements' errors in proportion.", "The formation energy leaves out zero-point energy, which matters with so much hydrogen.", "A label such as Mg1 counts that element's sites, in the structure's order.", "The formation energy is relative to bcc Li, hcp Mg, hcp Re and H₂ molecules.", "Our list of phases has no other structure of this formula, so none was compared.", "The gap in r²SCAN is typically 20 to 30% too narrow, by our tests.", "With spin–orbit coupling a gap in r²SCAN is usually too narrow, so it needn't be nearer the real one than the gap without."], "values": {"formation_energy_eV_per_atom": -0.269, "energy_above_hull_meV_per_atom": 62, "cohesive_energy_eV_per_atom": 2.92, "band_gap_eV": 2.55, "gap_is_direct": false, "least_direct_gap_eV": 2.61, "density_g_per_cm3": 4.23, "volume_Å3_per_atom": 9.72, "magnetic_order": "none", "formation_energy_with_spin_orbit_eV_per_atom": -0.259, "band_gap_with_spin_orbit_eV": 2.45, "least_direct_gap_with_spin_orbit_eV": 2.53, "dimensions_of_bonding": 3, "is_polar": false, "nearest_neighbours_Å": {"Re–H": 1.74, "Li–H": 1.9, "Mg–H": 2.18}, "neighbours": {"Li": "6 H (3 at 1.90 and 3 at 1.98 Å) [LiH₆ octahedron, angles 72 to 104°]", "Mg1 and Mg2": "9 H at 2.18 to 2.44 Å", "Re1 and Re2": "6 H at 1.74 to 1.75 Å [ReH₆ octahedron, angles 83 to 97°]", "H1 and H2": "1 Re at 1.74 to 1.75 Å, 1 Li at 1.90 to 1.98 Å and 3 Mg at 2.18 to 2.44 Å"}, "shortest_distances_of_other_pairs_Å": {"Li–Re": 2.56, "Mg–Re": 2.81, "Li–Mg": 2.97, "Mg–Mg": 2.98}, "lowest_mixture_of_other_formulas": [{"formula": "Mg3ReH7", "space_group": "P6_3/mmc", "share_of_atoms": 0.733, "formation_energy_eV_per_atom": -0.313, "structure_is_from": "the Materials Project"}, {"formula": "LiH", "space_group": "Fm-3m", "share_of_atoms": 0.16, "formation_energy_eV_per_atom": -0.468, "structure_is_from": "the Materials Project"}, {"formula": "Li3ReH8", "space_group": "Cm", "share_of_atoms": 0.08, "formation_energy_eV_per_atom": -0.335, "structure_is_by_analogy": true}, {"formula": "Re", "share_of_atoms": 0.027}], "energy_above_that_mixture_meV_per_atom": 62}, "structure": {"cell": {"a": 4.76, "c": 29.727}, "sites": [["Li", "6c", 0, 0, 0.0861], ["Mg", "6c", 0, 0, 0.186], ["Mg", "6c", 0, 0, 0.3526], ["Re", "3a", 0, 0, 0], ["Re", "3b", 0, 0, 0.5], ["H", "18h", 0.1619, 0.8381, 0.5377], ["H", "18h", 0.1643, 0.8357, 0.9627]], "relaxed_in": "r²SCAN", "before_relaxation": {"source": "a calculated one from the Alexandria database", "space_group": "R-3m", "cell": {"a": 4.762, "c": 29.472}, "sites": [["Li", "6c", 0, 0, 0.0868], ["Mg", "6c", 0, 0, 0.187], ["Mg", "6c", 0, 0, 0.3537], ["Re", "3a", 0, 0, 0], ["Re", "3b", 0, 0, 0.5], ["H", "18h", 0.1604, 0.8396, 0.5389], ["H", "18h", 0.165, 0.835, 0.962]]}}, "notes_on_the_results": {"notes": ["Through its 6 H, Li shares faces with 1 Mg and 1 Re, edges with 6 Mg, and corners with 3 Mg and 3 Re. Through its 9 H, Mg1 shares faces with 1 Li, 3 Mg and 3 Re, edges with 3 Li, and corners with 6 Mg. Through its 9 H, Mg2 shares faces with 3 Mg and 3 Re, edges with 3 Li, and corners with 3 Li and 6 Mg. Through its 6 H, Re1 shares faces with 2 Li and 6 Mg. Through its 6 H, Re2 shares faces with 6 Mg, and corners with 6 Li.", "No moments survive from a start with parallel spins.", "The band gap is indirect, from the zone-boundary point k = (0.5, 0, 0.5) to a point near k = (0.24, 0.24, 0). The least direct gap lies at a point near k = (0.24, 0.24, 0). Here k is in the reciprocal axes of the conventional cell."]}, "run_times": {"relaxation_and_ground_state": ["The learned potential PET-MAD, first guess at the structure, which DFT may not use (20 atoms): 12 s on 4 vCPUs (Intel Xeon).", "r²SCAN single point, 3 runs (20 atoms): from 7 s (32 k-points) to 12 s (242 k-points) on 4 vCPUs (Intel Xeon), summing to 31 s.", "r²SCAN relaxation (20 atoms, 50 k-points, 6 steps): 17 s on 4 vCPUs (Intel Xeon).", "r²SCAN single point with band energies (20 atoms, 50 k-points, bands at 58 k-points): 11 s on 16 vCPUs (Intel Xeon).", "r²SCAN single point with band energies (20 atoms, 50 k-points, bands at 38 k-points): 14 s on 4 vCPUs (Intel Xeon).", "r²SCAN+SOC single point with band energies, 2 runs (20 atoms, 32 k-points): 8 s (with a search for the band edges over many further k-points) and 13 s (bands at 11 k-points) on 16 vCPUs (Intel Xeon).", "Together these used 13 vCPU-minutes."]}}